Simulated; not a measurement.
{"formula": "InAlO3", "space_group": "Pnma", "property": "electronic permittivity and Born charges", "method": {"name": "HSE06 perturbation theory, with the ions held, on the structure from r²SCAN", "program": "dft", "known_error": "In our tests of HSE06 on 19 crystals without moments, the electronic permittivity was typically 2% from the measured one, and at worst 35% too low."}, "notes": ["The indices and the reflectance, at normal incidence, hold well below the gap and above the vibrations, and the polarisability is by Clausius and Mossotti's relation. A single permittivity is a mean over directions, and the single index and the reflectance follow from the mean electronic permittivity. The principal indices are listed lowest first, and the birefringence is their spread.", "Tensors have x along a and y in the plane of a and b, and a Born tensor is that of the atom at its site's listed position, with a row for each direction of the field. An element's sites are numbered in the structure's order.", "The structure's stability wasn't tested in HSE06.", "The remaining notes are on the crystal's structure and ground state.", "The gap in r²SCAN is typically 20 to 30% too narrow, by our tests."], "caution": "The crystal's structure or ground state is in some doubt; see the notes after the results.", "values": {"electronic_permittivity": 3.85, "refractive_index": 1.96, "principal_refractive_indices": [1.948, 1.964, 1.976], "birefringence": 0.028, "reflectance_below_the_gap": 0.106, "electronic_polarisability_Å3_per_formula_unit": 5.69, "electronic_permittivity_tensor": [[3.86, 0, 0], [0, 3.8, 0], [0, 0, 3.9]], "born_charges_e": [{"site": "In", "mean": 3.53, "tensor": [[3.55, 0, -0.19], [0, 3.49, 0], [0.11, 0, 3.56]]}, {"site": "Al", "mean": 3.05, "tensor": [[3.03, -0.15, 0.27], [-0.01, 3.09, 0.28], [0.02, -0.11, 3.03]]}, {"site": "O1", "mean": -2.17, "tensor": [[-1.96, 0, -0.18], [0, -2.37, 0], [-0.23, 0, -2.16]]}, {"site": "O2", "mean": -2.21, "tensor": [[-2.3, 0.01, 0.14], [0.02, -2.1, -0.12], [0.12, -0.13, -2.22]]}]}, "structure": {"cell": {"a": 5.243, "b": 7.387, "c": 5.054}, "sites": [["In", "4c", 0.0562, 0.25, 0.4817], ["Al", "4a", 0, 0, 0], ["O", "4c", 0.4557, 0.25, 0.6113], ["O", "8d", 0.2006, 0.5587, 0.6973]], "relaxed_in": "r²SCAN", "starting_structure": "a calculated one from the Open Quantum Materials Database"}, "ground_state": {"method": "r²SCAN", "program": "dft", "energy_above_hull_meV_per_atom": 47, "magnetic_order": "none"}, "notes_on_the_results": {"notes": ["The remaining notes are on the crystal's structure and ground state.", "Another structure of this formula, one from the Materials Project in space group P6_3/mmc, lies 15 meV per atom below the crystal."]}, "run_times": {"this_property": ["HSE06 single point (20 atoms, 18 k-points): 11 s on 16 vCPUs (AMD EPYC).", "HSE06 DFPT permittivity and Born charges with their ground state (20 atoms, 18 k-points, further k-points of its own for the field's response): 88 s on 16 vCPUs (AMD EPYC).", "Together these used 26 vCPU-minutes."]}}